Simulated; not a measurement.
{"formula": "Ac6MgGe2S14", "space_group": "P3", "property": "relaxed structure and formation energy", "method": {"name": "r²SCAN+rVV10", "program": "dft", "known_error": "On compounds with a large volume per atom in our tests, it missed measured formation enthalpies by 0.06 eV per atom and volumes by 1.7% on average."}, "notes": ["A learned potential took the relaxation's first steps, and DFT finished it. No distortion of lower symmetry was looked for, except any that an order of spins or orbitals brings, so the crystal may be unstable against one.", "The values with spin–orbit coupling rest on a further run, with no atom moved. All the others leave it out.", "The hull is built from a list of measured and predicted phases of these elements, in the same method. Most of those were relaxed by a learned potential and then loosely by DFT, which in a few left the potential's cell as it was.", "A label such as Ac1 counts that element's sites, in the structure's order.", "Our list of phases has no other structure of this formula, so none was compared.", "Actinium has no stable isotope, so this crystal is radioactive.", "The gap in r²SCAN+rVV10 is typically 20 to 30% too narrow, by our tests."], "values": {"formation_energy_eV_per_atom": -2.0, "energy_above_hull_meV_per_atom": 0, "cohesive_energy_eV_per_atom": 5.31, "band_gap_eV": 2.52, "gap_is_direct": false, "least_direct_gap_eV": 2.67, "density_g_per_cm3": 5.63, "volume_Å3_per_atom": 25.41, "magnetic_order": "none", "formation_energy_with_spin_orbit_eV_per_atom": -1.996, "band_gap_with_spin_orbit_eV": 2.47, "least_direct_gap_with_spin_orbit_eV": 2.64, "dimensions_of_bonding": 3, "is_polar": true, "nearest_neighbours_Å": {"Ge–S": 2.18, "Mg–S": 2.66, "Ac–S": 2.96}, "neighbours": {"Mg": "6 S (3 at 2.66 and 3 at 2.67 Å) [MgS₆ octahedron, angles 85 to 95°]", "Ac1 and Ac2": "8 S at 2.96 to 3.24 Å", "Ge1 and Ge2": "4 S at 2.18 to 2.23 Å [GeS₄ tetrahedron]", "S1, S2, S4 and S6": "1 Ge at 2.18 to 2.23 Å and 3 Ac at 3.02 to 3.18 Å", "S3 and S5": "1 Mg at 2.66 to 2.67 Å and 4 Ac at 2.96 to 3.24 Å"}, "shortest_distances_of_other_pairs_Å": {"Mg–Ac": 3.67, "Ac–Ge": 3.83}, "lowest_mixture_of_other_formulas": [{"formula": "Ac2GeS5", "space_group": "P2_1/c", "share_of_atoms": 0.696, "formation_energy_eV_per_atom": -1.831, "structure_is_by_analogy": true}, {"formula": "Ac2S3", "space_group": "Pnma", "share_of_atoms": 0.217, "formation_energy_eV_per_atom": -2.557, "structure_is_by_analogy": true}, {"formula": "MgS", "space_group": "Fm-3m", "share_of_atoms": 0.087, "formation_energy_eV_per_atom": -1.699, "structure_is_from": "the Materials Project"}], "energy_above_that_mixture_meV_per_atom": -23}, "structure": {"cell": {"a": 10.7, "c": 5.893}, "sites": [["Mg", "1a", 0, 0, 0.0085], ["Ac", "3d", 0.1222, 0.3573, 0.2552], ["Ac", "3d", 0.3573, 0.2335, 0.7445], ["Ge", "1b", "1/3", "2/3", 0.6745], ["Ge", "1c", "2/3", "1/3", 0.163], ["S", "1b", "1/3", "2/3", 0.0441], ["S", "1c", "2/3", "1/3", 0.5336], ["S", "3d", 0.0833, 0.2414, 0.7722], ["S", "3d", 0.1143, 0.5912, 0.5313], ["S", "3d", 0.241, 0.1601, 0.246], ["S", "3d", 0.5239, 0.1135, 0.023]], "relaxed_in": "r²SCAN+rVV10", "before_relaxation": {"source": "a guess, made by putting other elements into another crystal's structure, and relaxing or resizing it with learned potentials", "space_group": "P3", "cell": {"a": 10.759, "c": 5.909}, "sites": [["Mg", "1a", 0, 0, 0], ["Ac", "3d", 0.1236, 0.3575, 0.2523], ["Ac", "3d", 0.3575, 0.2317, 0.7392], ["Ge", "1b", "1/3", "2/3", 0.6753], ["Ge", "1c", "2/3", "1/3", 0.1628], ["S", "1b", "1/3", "2/3", 0.0458], ["S", "1c", "2/3", "1/3", 0.5338], ["S", "3d", 0.0829, 0.2393, 0.7654], ["S", "3d", 0.1143, 0.5903, 0.5328], ["S", "3d", 0.2385, 0.1583, 0.237], ["S", "3d", 0.5256, 0.1136, 0.0233]]}}, "notes_on_the_results": {"notes": ["Through its 6 S, Mg shares faces with 6 Ac, and corners with 6 Ac. Through its 8 S, each Ac shares faces with 1 Mg and 2 Ac, edges with 4 Ac and 1 Ge, and corners with 1 Mg, 6 Ac and 2 Ge. Through its 4 S, each Ge shares edges with 3 Ac, and corners with 6 Ac.", "The formation energy is relative to hcp Mg, fcc Ac, diamond Ge and orthorhombic S₈.", "The relaxed crystal is itself among the listed phases, one built by analogy with a form of Sm₆MgGe₂S₁₄.", "No moments survive from a start with parallel spins.", "The band gap is indirect, from Γ to a point near k = (0.32, 0.31, 0). The least direct gap lies at a point near k = (0.32, 0.31, 0). Here k is in the reciprocal axes of the conventional cell."]}, "run_times": {"relaxation_and_ground_state": ["The learned potential PET-MAD, first guess at the structure, which DFT may not use (23 atoms): 15 s on 4 vCPUs (AMD EPYC).", "r²SCAN+rVV10 single point, 2 runs (23 atoms): 44 s (60 k-points) and 97 s (18 k-points, spin-polarised) on 16 vCPUs (Intel Xeon).", "r²SCAN+rVV10 single point (23 atoms, 16 k-points): 90 s on 4 vCPUs (Intel Xeon).", "r²SCAN+rVV10 relaxation (23 atoms, 18 k-points, 7 steps): 3.2 min on 16 vCPUs (Intel Xeon).", "r²SCAN+rVV10 single point with band energies, 3 runs (23 atoms, 24 k-points): from 57 s (bands at 47 k-points) to 1.8 min (bands at 33 k-points) on 16 vCPUs (Intel Xeon), summing to 3.9 min.", "r²SCAN+rVV10+SOC single point with band energies (23 atoms, 16 k-points, bands at 11 k-points): 4.5 min on 16 vCPUs (Intel Xeon).", "Together these used 3.8 vCPU-hours."]}}